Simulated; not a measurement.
{"formula": "Sr2NbMoO6", "space_group": "C2/m", "property": "infrared spectrum", "method": {"name": "r²SCAN+U (U = 2.7 eV on Mo), from the harmonic vibrations at Γ and the Born charges, with those charges from Berry phases, and with the electronic permittivity in HSE06", "program": "dft", "known_error": "In our tests of r²SCAN on 200 measured infrared and Raman lines of 41 crystals, half of the frequencies were within 1.6% and nine in ten within 7%, soft ones worst, but no intensity was compared with a measurement; none of those tests was on a magnet."}, "notes": ["In our tests HSE06's electronic permittivity was 5% below the measured one in MnO, and 7 to 25% below PBEsol+U's in four oxides.", "By symmetry, the optical modes are 7Ag + 5Bg, seen in Raman spectra alone; and 6Au + 9Bu, seen in infrared spectra alone.", "Only a few kinds of bond are examined in naming a mode's motion, so it may also stretch others.", "The magnetic order has less symmetry than the atoms, and the modes are averaged over its domains, so any splitting that it causes is left out.", "The lines are at their harmonic, transverse frequencies. Stability away from Γ wasn't calculated. Intensities are areas, averaged over directions and for a mole of the formula as it's written. A relative one has the largest as 100, and is null where symmetry forbids the line. Brackets give the direction of the field that is absorbed. Only the main shares of the kinetic energy are given.", "The remaining notes are on the crystal's structure and ground state.", "A non-collinear magnetic order, of which none was calculated, may be lower.", "The gap in r²SCAN+U may be too narrow, but a U on Mo or W can also open a gap in a crystal that is really a metal.", "r²SCAN+U can choose the wrong magnetic order, or give one to a crystal that really has none."], "caution": "Some of these results are doubtful; see the notes after them.", "structure": {"cell": {"a": 9.859, "b": 5.691, "c": 5.743, "beta": 125.45}, "sites": [["Sr", "4i", 0.25, 0, 0.7558], ["Nb", "2a", 0, 0, 0], ["Mo", "2d", 0, 0.5, 0.5], ["O", "4i", 0.2423, 0, 0.3087], ["O", "8j", 0.0356, 0.2443, 0.7937]], "relaxed_in": "r²SCAN+U (U = 2.7 eV on Mo)", "starting_structure": "a calculated one, made by putting other elements into a structure from the Materials Project or the Crystallography Open Database and relaxing it with the learned potential PET-OMat"}, "values": {"infrared_active_lines": 15, "strongest_line_cm-1": 546, "its_intensity_km_per_mol": 2465, "total_intensity_km_per_mol": 13463, "highest_polar_longitudinal_frequency_cm-1": 734, "lines": [{"frequency_cm-1": 70, "symmetry": "Bg", "relative_intensity": null, "raman_active": true, "kinetic_energy": "O 100%"}, {"frequency_cm-1": 77, "symmetry": "Bg", "relative_intensity": null, "raman_active": true, "kinetic_energy": "O 80%, Sr 20%"}, {"frequency_cm-1": 120, "symmetry": "Au (∥ b)", "relative_intensity": 15, "raman_active": false, "kinetic_energy": "Sr 59%, O 22%"}, {"frequency_cm-1": 130, "symmetry": "Bg", "relative_intensity": null, "raman_active": true, "kinetic_energy": "Sr 78%, O 22%"}, {"frequency_cm-1": 131, "symmetry": "Ag", "relative_intensity": null, "raman_active": true, "kinetic_energy": "Sr 100%"}, {"frequency_cm-1": 134, "symmetry": "Bu (⊥ b)", "relative_intensity": 13, "raman_active": false, "kinetic_energy": "Sr 61%, O 17%"}, {"frequency_cm-1": 141, "symmetry": "Ag", "relative_intensity": null, "raman_active": true, "kinetic_energy": "Sr 92%"}, {"frequency_cm-1": 159, "symmetry": "Bu (⊥ b)", "relative_intensity": 9, "raman_active": false, "kinetic_energy": "Sr 61%, Mo 16%"}, {"frequency_cm-1": 213, "symmetry": "Ag", "relative_intensity": null, "raman_active": true, "kinetic_energy": "O 92%"}, {"frequency_cm-1": 250, "symmetry": "Au (∥ b)", "relative_intensity": 3, "raman_active": false, "kinetic_energy": "O 91%"}, {"frequency_cm-1": 262, "symmetry": "Au (∥ b)", "relative_intensity": 3, "raman_active": false, "kinetic_energy": "O 97%"}, {"frequency_cm-1": 289, "symmetry": "Bu (⊥ b)", "relative_intensity": 23, "raman_active": false, "kinetic_energy": "Mo 45%, O 43%"}, {"frequency_cm-1": 302, "symmetry": "Bu (⊥ b)", "relative_intensity": 12, "raman_active": false, "kinetic_energy": "Mo 46%, Nb 43%"}, {"frequency_cm-1": 303, "symmetry": "Au (∥ b)", "relative_intensity": 0, "raman_active": false, "kinetic_energy": "Mo 56%, Nb 28%, O 16%"}, {"frequency_cm-1": 319, "symmetry": "Bu (⊥ b)", "relative_intensity": 15, "raman_active": false, "kinetic_energy": "O 51%, Nb 38%"}, {"frequency_cm-1": 325, "symmetry": "Au (∥ b)", "relative_intensity": 59, "raman_active": false, "kinetic_energy": "O 58%, Nb 40%"}, {"frequency_cm-1": 328, "symmetry": "Bu (⊥ b)", "relative_intensity": 42, "raman_active": false, "kinetic_energy": "O 65%, Nb 21%"}, {"frequency_cm-1": 340, "symmetry": "Bu (⊥ b)", "relative_intensity": 73, "raman_active": false, "kinetic_energy": "O 65%, Nb 23%"}, {"frequency_cm-1": 383, "symmetry": "Bg", "relative_intensity": null, "raman_active": true, "kinetic_energy": "O 99%"}, {"frequency_cm-1": 399, "symmetry": "Ag", "relative_intensity": null, "raman_active": true, "kinetic_energy": "O 100%"}, {"frequency_cm-1": 409, "symmetry": "Ag", "relative_intensity": null, "raman_active": true, "kinetic_energy": "O 100%"}, {"frequency_cm-1": 542, "symmetry": "Bu (⊥ b)", "relative_intensity": 92, "raman_active": false, "kinetic_energy": "O 96%", "motion": "stretches Nb–O and Mo–O"}, {"frequency_cm-1": 546, "symmetry": "Au (∥ b)", "relative_intensity": 100, "raman_active": false, "kinetic_energy": "O 95%", "motion": "stretches Mo–O and Nb–O"}, {"frequency_cm-1": 566, "symmetry": "Bu (⊥ b)", "relative_intensity": 87, "raman_active": false, "kinetic_energy": "O 96%", "motion": "stretches Mo–O and Nb–O"}, {"frequency_cm-1": 631, "symmetry": "Ag", "relative_intensity": null, "raman_active": true, "kinetic_energy": "O 100%", "motion": "stretches Mo–O and Nb–O"}, {"frequency_cm-1": 639, "symmetry": "Bg", "relative_intensity": null, "raman_active": true, "kinetic_energy": "O 100%", "motion": "stretches Mo–O and Nb–O"}, {"frequency_cm-1": 795, "symmetry": "Ag", "relative_intensity": null, "raman_active": true, "kinetic_energy": "O 100%", "motion": "stretches Nb–O and Mo–O"}]}, "ground_state": {"method": "r²SCAN+U", "program": "dft", "energy_above_hull_meV_per_atom": 0, "magnetic_order": "antiferromagnetic"}, "notes_on_the_results": {"notes": ["The second strongest line, at 542 cm⁻¹, is 92% as strong as the strongest, so a small error could make them change places.", "The Born charges, as means over directions and each element's atoms, are 2.57 for Sr, 7.72 for Nb, 3.48 for Mo and −2.73 for O. A line's dipole needn't follow from the mean Born charges, since their principal values run from −4.90 to −1.56 for O.", "The remaining notes are on the crystal's structure and ground state.", "The lowest calculated mixture of competing phases rests on the fitted energy of Mo, with which that metal's compounds are usually off by 0.1 eV for each of its atoms, and seldom by over 0.3. Alloys and other metal-rich compounds of Mo are left out in r²SCAN+U, and one of them might lower the mixture.", "In its magnetic order, a distortion shifts atoms by up to 0.04 Å, which is averaged out in the structure that is given."]}, "run_times": {"this_property": ["r²SCAN+U finite-difference Γ-point phonons with their ground state (20 atoms, 60 k-points, spin-polarised): 3.3 min on 16 vCPUs (AMD EPYC).", "r²SCAN+U single point with Berry-phase polarisation, 31 runs (20 atoms, 100 k-points, spin-polarised): 16 to 54 s each on 16 vCPUs, summing to 16 min.", "HSE06 single point (20 atoms, 18 k-points, spin-polarised): 26 s on 16 vCPUs (Intel Xeon).", "HSE06 DFPT permittivity and Born charges with their ground state (20 atoms, 18 k-points, further k-points of its own for the field's response, spin-polarised): 5.9 min on 32 vCPUs (Intel Xeon).", "Together these used 8.5 vCPU-hours."]}}